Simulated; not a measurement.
{"formula": "Sc2Ni", "space_group": "P-62m", "property": "Bader charges", "method": {"name": "r²SCAN, with Bader's analysis of the density", "program": "our DFT code", "known_error": "In our tests on over 100 crystals, our DFT code's and VASP's mean charges of an element differed by 0.01 e in the median, and by about 0.3 e at most, in perchlorates, where our DFT code's match a calculation with all the electrons."}, "notes": ["Sites are numbered by element in the order of the structure's list, and are given only where an element's atoms differ by 0.05 e or more.", "A Bader charge is not an oxidation state: in a salt it's usually smaller, and in an alloy it also counts how the atoms share the space.", "Our own script averages the atoms' charges, and gives any maximum of the density on a bond between two like atoms of a non-metal or metalloid to those atoms.", "Electrons between the atoms, as in an electride, count as an atom's unless the density has a maximum there."], "caution": "The crystal's structure or ground state is in some doubt; see the notes after the results.", "structure": {"cell": {"a": 6.614, "c": 4.461}, "sites": [["Sc", "3f", 0.4076, 0, 0], ["Sc", "3g", 0.7347, 0, 0.5], ["Ni", "1a", 0, 0, 0], ["Ni", "2d", "1/3", "2/3", 0.5]], "relaxed_in": "r²SCAN", "starting_structure": "a calculated one from the Alexandria database"}, "values": {"mean_charges_e": {"Sc": 1.31, "Ni": -2.62}, "charges_of_unlike_sites_e": {"Sc1": 1.39, "Sc2": 1.23, "Ni1": -2.93, "Ni2": -2.46}, "mean_basin_volumes_Å3": {"Sc": 13.1, "Ni": 30.2}}, "ground_state": {"method": "r²SCAN", "program": "our DFT code", "energy_above_hull_meV_per_atom": 43, "magnetic_order": "none"}, "notes_on_the_results": {"notes": ["The remaining notes are on the crystal's structure and ground state.", "The crystal lies 43 meV per atom above another structure of this formula, one built by analogy with a form of Sc₂Pt, in space group Pnma.", "Another structure of this formula, one from the Materials Project in space group Fd-3m, lies 27 meV per atom below the crystal."]}, "run_times": {"this_property": ["Our DFT code, r²SCAN single point with Bader charges (9 atoms, 704 k-points): 47 s on 4 vCPUs (Intel Xeon)."]}}